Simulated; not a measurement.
{"formula": "Zn2CoO4", "space_group": "P4_122", "property": "lattice thermal conductivity", "of": {"temperature_K": 300}, "method": {"name": "the phonons' Boltzmann equation with three-phonon, four-phonon and isotope scattering but none by spins, and wave-like tunnelling between branches, on forces from r²SCAN+U", "program": "The DFT code, phono3py 4.13 and FourPhonon 1.3, with our own scripts for the force constants", "known_error": "In our test of r²SCAN near 300 K on 44 crystals that are bonded in three dimensions, it lay typically 13% above single crystals' measured values and 50% above polycrystals', and one in ten was off by a factor of 2. None of those was a metal or a magnet, or held hydrogen."}, "notes": ["The conductivity is a mean over directions, for the perfect lattice as it is at 0 K, whether or not that survives to this temperature.", "The force constants were fitted to the forces in 50 randomly displaced supercells, with Born charges found by perturbation theory with PBEsol+U, on the crystal as relaxed in that, with a U of 3.32 eV on Co.", "The forces are those of the antiferromagnetic state that was calculated, at 0 K. Heat that the spins carry is left out, and so is their scattering of phonons. That scattering would lower the lattice's part, above all where the spins are disordered. In our test at 300 K, MnF₂, MnO and MnTe, and NiO and Fe₂O₃ with a U, came out at 0.7 to 1.4 times their measured conductivities, but Cr₂O₃ at 3.4 times.", "The strongest bonds set the cubic forces' share, which says little of a loosely held atom.", "The carriers' medians are weighted by the heat that each mode carries, and that of the free path needn't be the product of the other two. These medians follow whichever modes still carry the heat, so more scattering can raise them.", "Branches are counted from the lowest at each wavevector.", "The phonons' mesh has 245 wavevectors, and a listed mode's share of the heat is that of all its equivalent wavevectors together. The modes nearest Γ also stand for the longer waves that the mesh misses, so their shares, and those of the lowest frequencies, depend on the mesh.", "Tunnelling between branches is in the conductivity, and is left out of the shares of the heat and of the medians.", "The crystal is taken as perfectly ordered, and any mixing of its elements on one kind of site, as in a solid solution, would usually lower the conductivity, and greatly if their masses differ widely.", "An element's sites are numbered in the order in which the structure lists them.", "The heat capacity and the diffusivity too are the vibrations' alone.", "Wavevectors q are in the reciprocal axes of the conventional cell.", "The remaining notes are on the crystal's structure and ground state.", "In our tests on oxides, the gap in r²SCAN with a U missed measured ones by 0.5 eV on average, and was about as often too wide as too narrow.", "r²SCAN+U can choose the wrong magnetic order, or give one to a crystal that really has none."], "values": {"conductivity_W_per_m_K": 13, "conductivity_by_axis_W_per_m_K": {"a": 12, "b": 12, "c": 14}, "isotopically_pure_conductivity_W_per_m_K": 13, "conductivity_in_100_nm_grains_W_per_m_K": 5.3, "conductivity_by_axis_within_one_100_nm_grain_W_per_m_K": {"a": 5.2, "b": 5.2, "c": 5.6}, "frequency_below_which_heat_is_carried_in_100_nm_grains_cm-1": {"50%": 74, "90%": 172}, "percent_of_heat_by_the_lowest_three_branches_in_100_nm_grains": 77, "lattice_thermal_diffusivity_mm2_per_s": 4.1, "isochoric_heat_capacity_MJ_per_m3_K": 3.13, "heat_carriers": {"median_free_path_nm": 180, "median_speed_km_per_s": 3.5, "median_lifetime_ps": 37, "percent_of_heat_capacity_that_carries_half_the_heat": 0.31}, "frequency_below_which_heat_is_carried_cm-1": {"50%": 56, "90%": 96}, "percent_of_heat_by_frequency_cm-1": {"0 to 40": 27, "40 to 60": 29, "60 to 80": 23, "80 to 100": 11, "100 to 120": 3, "120 to 140": 1, "over 140": 5}, "percent_of_heat_by_branch": {"1": 28, "2": 33, "3": 28, "4": 2, "5": 2, "6": 0, "7 to 84": 6}, "modes_that_carry_the_most_heat": [{"branch": 2, "at": "q = (1/7, 0, 0)", "equivalent_wavevectors": 4, "frequency_cm-1": 30, "speed_km_per_s": 3.6, "lifetime_ps": 180, "percent_of_heat": 8.2}, {"branch": 3, "at": "q = (1/7, 0, 0)", "equivalent_wavevectors": 4, "frequency_cm-1": 56, "speed_km_per_s": 6.7, "lifetime_ps": 48, "percent_of_heat": 7.7}, {"branch": 3, "at": "q = (1/7, 0, 1/5)", "equivalent_wavevectors": 8, "frequency_cm-1": 79, "speed_km_per_s": 6.5, "lifetime_ps": 29, "percent_of_heat": 7.2}, {"branch": 2, "at": "q = (1/7, 0, 1/5)", "equivalent_wavevectors": 8, "frequency_cm-1": 38, "speed_km_per_s": 3.3, "lifetime_ps": 72, "percent_of_heat": 4.7}, {"branch": 3, "at": "q = (0, 0, 1/5)", "equivalent_wavevectors": 2, "frequency_cm-1": 52, "speed_km_per_s": 6.2, "lifetime_ps": 67, "percent_of_heat": 4.7}, {"branch": 1, "at": "q = (0, 0, 1/5)", "equivalent_wavevectors": 2, "frequency_cm-1": 27, "speed_km_per_s": 3.8, "lifetime_ps": 170, "percent_of_heat": 4.3}, {"branch": 1, "at": "q = (1/7, 0, 0)", "equivalent_wavevectors": 4, "frequency_cm-1": 23, "speed_km_per_s": 3.0, "lifetime_ps": 120, "percent_of_heat": 3.7}, {"branch": 1, "at": "q = (1/7, 0, 1/5)", "equivalent_wavevectors": 8, "frequency_cm-1": 35, "speed_km_per_s": 3.0, "lifetime_ps": 62, "percent_of_heat": 3.4}], "heat_capacity_weighted_anharmonic_linewidth_percent_of_frequency": 1.7, "cubic_forces_at_classical_thermal_displacements_percent_of_harmonic": 16, "four_phonon_percent_of_heat_carrying_phonons_scattering": 5, "tunnelling_percent_of_conductivity": 4}, "structure": {"cell": {"a": 5.862, "c": 8.211}, "sites": [["Zn", "4a", 0, 0.25, 0], ["Zn", "4c", 0.2505, 0.2505, 0.375], ["Co", "4b", 0.5, 0.2574, 0], ["O", "8d", 0.033, 0.2735, 0.7498], ["O", "8d", 0.2718, 0.4824, 0.9813]], "relaxed_in": "r²SCAN+U (U = 2.3 eV on Co)", "starting_structure": "a calculated one from the Alexandria database"}, "ground_state": {"method": "r²SCAN+U", "program": "dft", "energy_above_hull_meV_per_atom": 79, "magnetic_order": "antiferromagnetic"}, "notes_on_the_results": {"notes": ["The conductivity would be 5% higher without four-phonon scattering, and unchanged in the relaxation-time approximation.", "Our own correction for the longest sound waves, which phono3py's mesh samples poorly, gives 22% of the conductivity.", "The grains' walls are taken to scatter every phonon. The conductivity in grains includes 0.48 W/(m K) of tunnelling, which was calculated again with the walls' scattering added to the modes' widths. The values by axis within one grain include tunnelling.", "Tunnelling isn't calculated again for the mean values without four-phonon scattering and with one isotope of each element, but is held at 0.48 W/(m K).", "By the fitted force constants, the lowest optical mode at Γ is 105 cm⁻¹, moving the atoms mostly perpendicular to c, with 92% of its kinetic energy on Zn (66% on Zn1 and 26% on Zn2); and the lowest mode of the waves that double the cell, at Z, is 71 cm⁻¹, moving the atoms mostly perpendicular to c, with 59% of its kinetic energy on Zn (31% on Zn1 and 28% on Zn2), 22% on O (11% on O2 and 11% on O1) and 19% on Co. A mode can be low because its atoms are heavy, so these shares needn't show which atom is held most loosely.", "A separate calculation of its harmonic spectrum, by frozen waves, found no imaginary mode at its own wavevectors."]}, "run_times": {"this_property": ["Drawing of randomly displaced supercells: 2 s on 4 vCPUs (AMD EPYC).", "r²SCAN+U single point, 54 runs (spin-polarised): from 53 s (84 atoms, 2×2×2 k-mesh) to 9.8 min (140 atoms, 6 k-points) on 16 vCPUs, summing to 3.2 h.", "PBEsol+U single point, 2 runs (28 atoms, 36 k-points, spin-polarised): 34 to 44 s each on 4 vCPUs (AMD EPYC).", "PBEsol+U single point, 2 runs (28 atoms, spin-polarised): 28 s (150 k-points) and 49 s (256 k-points) on 16 vCPUs (AMD EPYC).", "PBEsol+U search for the lowest filling of the orbitals (28 atoms, 8 k-points, spin-polarised, light settings): 1.8 min on 4 vCPUs (AMD EPYC).", "PBEsol+U relaxation (28 atoms, 64 k-points, spin-polarised, 5 steps): 40 s on 16 vCPUs (AMD EPYC).", "PBEsol+U single point with band energies, 2 runs (28 atoms, 150 k-points, spin-polarised): 29 s (bands at 11 k-points) and 52 s (bands at 108 k-points) on 16 vCPUs (AMD EPYC).", "PBEsol+U DFPT permittivity and Born charges with their ground state (28 atoms, 150 k-points, further k-points of its own for the field's response, spin-polarised): 12 min on 16 vCPUs (AMD EPYC).", "phono3py and FourPhonon, phonon Boltzmann transport with three-phonon scattering and randomly sampled four-phonon processes, after a fit of force constants to given forces (28 atoms, 245 three-phonon q-points): 4.7 min on 16 vCPUs (AMD EPYC).", "Together these used 56 vCPU-hours."]}}